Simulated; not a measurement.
{"material": "amorphous As₇Se₉₃", "family": "infrared chalcogenide glasses", "design": {"base": "Se", "second": "As", "second_percent": 7, "third": null, "third_percent": 0, "fourth": null, "fourth_percent": 0}, "nominal_atomic_percent": {"As": 7.0, "Se": 93.0}, "method": "A learned potential (a NEP) cooled 6 melts of about 101 atoms (starting temperature 1200 K) at 0.7 K/ps, under 0.3 GPa, and another, PET-MAD, annealed them. r²SCAN+rVV10 then relaxed each glass's atoms and volume at 0 K. The melts were cooled under a load, which was chosen to bring six trial glasses near their measured densities. So fast a quench leaves more disorder than a real glass has, and the composition may really crystallise or unmix. The cells were relaxed in r²SCAN+rVV10 at one k-point, without spin, first by VASP and then more tightly by our DFT code, which moved a cell's atoms by up to 1.58 Å. The density, the neighbours, the spectrum and HSE06's levels are our DFT code's, of the cells as it left them. The moduli, the formation energy and any dielectric constant are VASP's, of the cells as VASP had left them. A cell counts as relaxed if no force is over 0.15 eV/Å. A learned potential proposes how the ions follow a strain or a field, and directions in which it slides are pinned. That can leave one cell's modulus a fifth too high. The moduli are Voigt's averages, an upper bound. Neighbours are counted within 0.4 Å of the sum of their covalent radii but not across four-membered rings, and their means are over the atoms. The mean bond length averages each kind of bond's median. The formation energy is from the elements' crystals and molecules, whose runs had their own cutoff and k-meshes, with no correction. The electrons' responses are plain r²SCAN's. The spectrum is our DFT code's, of independent electrons on a 2×2×2 mesh, with the empty bands raised by HSE06's shift. Tauc's line is fitted where α is 100,000 to 400,000 per cm. The index is at 1550 nm, from that spectrum alone. The index leaves out the defects' absorption, below the Tauc gap or under 0.25 eV in r²SCAN. From that cut up to the foot of the range of Tauc's fit, or to 0.2 eV above the cut if that is higher, ε₂ is capped by a curve of Tauc's form, (1 − cut/E)², which is scaled to meet the spectrum there, so that ε₂ falls to zero with no step. That shape is a choice. The index's standard error holds the cut and the cap still. A nearly gapless cell's index can be a fifth from the others'. In plain r²SCAN the mean gap of the cells is 1.10 eV at Γ, but 1.00 eV on the spectrum's mesh, so a gap at Γ can overstate a cell's band gap.", "check_against_measurements": {"summary": "Against measurements on chalcogenide films and glasses, this method's mean error, and its root-mean-square error in a change, were: density 3% low and 4% (32 cases, and 1 with no value); Young's modulus 14% low and 20% (32 cases); index 7% high and 11% (18 cases); dielectric constant κ 4% high and 24% (8 cases, and 2 with no value); Tauc gap 22% low and 29% (27 cases). Over amorphous materials of all sorts, they were 1% high and 2% for 50 bond lengths, and 1% high and 13% for 53 coordination numbers. Between like materials the Tauc gap did no better than predicting no change. There were too few cases to judge dielectric constant κ. No formation energy or thermal conductivity was compared. The check didn't have the cap on the spectrum, or our DFT code's relaxation, spectra and levels, so the errors with those are untested.", "properties": {"density": {"bar": "met", "least_change_taken_as_resolved": "10%"}, "Young's modulus": {"bar": "missed, with an error in a change of 20%, against a bar of 13% and 44% for predicting no change", "least_change_taken_as_resolved": "22%"}, "refractive index": {"bar": "missed, with an error in a change of 11%, against a bar of 3.5% and 22% for predicting no change", "least_change_taken_as_resolved": "13%"}, "mean bond length": {"bar": "missed, with an error in a change of 2.7% among films, against a bar of 2% and 22% for predicting no change", "least_change_taken_as_resolved": "4%"}, "mean coordination number": {"bar": "missed, with an error in a change of 13% (15% among films), against a bar of 10% and 69% for predicting no change", "least_change_taken_as_resolved": "17%"}}, "failed": {"Tauc gap, between like materials": "an error in a change of 29%, against a bar of 9% and 24% for predicting no change"}}, "density_g_per_cm3": {"mean": 4.192, "standard_error": 0.015, "cells": 6}, "youngs_modulus_gpa": null, "refractive_index": {"mean": 2.629, "standard_error": 0.015, "cells": 6}, "static_dielectric_constant": {"mean": 8.384, "standard_error": 0.382, "cells": 4}, "tauc_gap_ev": {"mean": 1.519, "standard_error": 0.03, "cells": 6}, "mean_coordination": {"mean": 2.079, "standard_error": 0.012, "cells": 6}, "mean_bond_length_angstrom": {"mean": 2.368, "standard_error": 0.001, "cells": 6}, "formation_energy_ev_per_atom": {"mean": 0.07, "standard_error": 0.002, "cells": 6}, "reuss_lower_bound_on_youngs_modulus_gpa": null, "neighbours": {"As": {"Se": {"number": 3.048, "median_distance_angstrom": 2.425}}, "Se": {"As": {"number": 0.228, "median_distance_angstrom": 2.425}, "Se": {"number": 1.779, "median_distance_angstrom": 2.353}}}, "spectrum": {"note": "Near and below the gap it includes the defect states that so fast a quench leaves. There one cell's transition can dominate, and so coarse a mesh can exaggerate it.", "photon_energy_ev": [0.5, 1.0, 1.5, 2.0, 2.5, 3.0, 3.5, 4.0, 4.5], "epsilon_2": [0.0, 0.061, 0.309, 1.547, 4.353, 6.627, 7.783, 8.059, 7.554]}, "each_cells_hse06_gap_between_levels_at_gamma_ev": [1.793, 1.664, 1.883, 1.607, 0.645, 1.968], "hse06_shift_of_the_spectrum_ev": 0.566, "each_cells_refractive_index": [2.588, 2.58, 2.647, 2.643, 2.669, 2.648], "notes_on_the_results": {"why_null": "Values of youngs_modulus_gpa and reuss_lower_bound_on_youngs_modulus_gpa that aren't known to be sound are left out.", "remarks": ["HSE06's highest filled and lowest empty levels at Γ may be a defect's.", "HSE06's shift is how much further apart it puts the six levels on each side of the gap, on average, than r²SCAN does.", "Tauc's line is fitted to the cells' mean r²SCAN spectrum of independent electrons, raised by HSE06's shift, where α is 100,000 to 400,000 cm⁻¹.", "The cells that have a spectrum have a mean density of 4.192 g/cm³.", "The index depends on the place and the shape of its cut. With a linear ramp from 0.2 eV below the cut to 0.2 eV above it, in place of the cap, it would be 2.638."]}, "run_times": ["melt and quench on a learned NEP in LAMMPS, and an anneal on PET-MAD-S 1.6, 6 runs (98 to 104 atoms): 650 to 712 s each on 4 vCPUs (Intel Xeon).", "r²SCAN+rVV10 relaxation in our DFT code, 6 runs (98 to 104 atoms): 136 to 973 s each on 8 vCPUs (Intel Xeon).", "r²SCAN optical spectrum and HSE06 levels in our DFT code, 6 runs (98 to 104 atoms): 209 to 357 s each on 16 vCPUs (Intel Xeon)."]}